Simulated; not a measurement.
{"formula": "LaMnInSe3", "space_group": "P2_1/m", "property": "orbital make-up of the electronic states", "method": {"name": "r²SCAN+rVV10, with Löwdin's projections of the states", "program": "our DFT code", "known_error": "In our tests on 61 crystals, our DFT code and VASP agreed within 0.05 eV on a centre and 1 point on a share nine times in ten, but another choice of orbitals often changes a share by 10 to 60% of itself, and typically moves a centre by 0.1 eV, or by 0.3 for an early metal's d and 0.7 for a metal's p."}, "notes": ["Our DFT code projects the states on free atoms' orbitals, made orthogonal by Löwdin's method, and our own script averages over energy, so counts and shares are approximate.", "A shell's centre is the mean energy of the middle 80% of its filled states, over all its element's atoms, and its marks are the means around their 10% and 90% points. Its count includes its share of the bonds, so a formally empty shell has one too.", "Energies are from the valence-band top, and states are counted down to −12 eV, or −17 for La 5d, In 5s, In 5p and Se 4p. A shell may have gaps between its marks, so its centre is a mean and needn't be a level. Weight in a distant band can pull a mark far out, and the centre too.", "The shares of the highest filled and the lowest empty state are means over any states that are degenerate with them. Those within 0.3 eV can differ, since a flatter band nearby can outweigh that state.", "The rest of the states lies in shells that aren't named, such as most elements' outer s, or in no orbital, as between the atoms. Most metals' empty p shells aren't projected on, so their neighbours' counts and shares take in part of that weight.", "The d shell of La is wide enough to take in part of the neighbours' states, so its weight in the filled states can be too high.", "The f shell of La is empty in the free atom, so its count is mixed in from other states, and its weight in the filled states depends much on the projection.", "r²SCAN puts the empty f levels of La too low, so their share of the lowest empty states can be too high.", "These states are calculated without spin–orbit coupling, which would split In 5p and Se 4p.", "The remaining notes are on the crystal's structure and ground state.", "Without a U, the gap in r²SCAN+rVV10 of a compound with moments on an open d shell can be several times too narrow.", "r²SCAN+rVV10 can choose the wrong magnetic order, or give one to a crystal that really has none."], "structure": {"cell": {"a": 7.703, "b": 4.303, "c": 10.057, "beta": 98.19}, "sites": [["La", "2e", 0.2364, 0.25, 0.4151], ["Mn", "2e", 0.9668, 0.25, 0.8909], ["In", "2e", 0.6178, 0.25, 0.1665], ["Se", "2e", 0.0385, 0.25, 0.6571], ["Se", "2e", 0.2034, 0.25, 0.0892], ["Se", "2e", 0.5145, 0.25, 0.6577]], "relaxed_in": "r²SCAN+rVV10", "starting_structure": "a calculated one from the Open Quantum Materials Database"}, "values": {"filled_shells": {"La 5d": {"electrons_per_atom": 1.8, "centre_eV": null, "lower_mark_eV": null, "upper_mark_eV": -1.3}, "La 4f": {"electrons_per_atom": 0.2, "centre_eV": -1.77, "lower_mark_eV": -3.4, "upper_mark_eV": -0.7}, "Mn 3d": {"electrons_per_atom": 5.4, "centre_eV": -3.19, "lower_mark_eV": -4.4, "upper_mark_eV": -1.3}, "In 5s": {"electrons_per_atom": 1.8, "centre_eV": -3.28, "lower_mark_eV": -5.4, "upper_mark_eV": -0.7}, "In 5p": {"electrons_per_atom": 1.0, "centre_eV": null, "lower_mark_eV": null, "upper_mark_eV": -1.2}, "Se 4p": {"electrons_per_atom": 4.7, "centre_eV": -2.73, "lower_mark_eV": -4.7, "upper_mark_eV": -1.1}}, "shares_within_0.3_eV_of_the_valence_band_top_percent": {"Se 4p": 54, "In 5s": 19, "Mn 3d": 13, "La 5d": 4, "In 5p": 4, "La 4f": 3, "the rest": 4}, "shares_within_0.3_eV_of_the_conduction_band_bottom_percent": {"Mn 3d": 34, "La 5d": 25, "In 5p": 18, "La 4f": 7, "Se 4p": 6, "In 5s": 1, "the rest": 9}, "shares_of_the_highest_filled_state_percent": {"Se 4p": 55, "In 5s": 19, "Mn 3d": 12, "La 5d": 4, "In 5p": 4, "La 4f": 4, "the rest": 3}, "shares_of_the_lowest_empty_state_percent": {"La 5d": 38, "Mn 3d": 21, "In 5p": 14, "Se 4p": 8, "La 4f": 7, "In 5s": 3, "the rest": 10}}, "ground_state": {"method": "r²SCAN+rVV10", "program": "our DFT code", "energy_above_hull_meV_per_atom": 65, "magnetic_order": "antiferromagnetic"}, "notes_on_the_results": {"notes": ["Part of La 5d lies far down, among the s bands, which pull its lower mark down to −11.2 eV, and can pull its centre too, which comes out at −3.54 eV, so neither is given as a value.", "Part of In 5p lies far down, among the s bands, which pull its lower mark down to −12.5 eV, and can pull its centre too, which comes out at −3.94 eV, so neither is given as a value."]}, "run_times": {"this_property": ["Our DFT code, r²SCAN+rVV10 single point with density of states (24 atoms, 54 k-points, 312-point k-mesh for the density of states, spin-polarised): 3.5 min on 16 vCPUs (AMD EPYC)."]}}